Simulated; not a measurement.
{"film": "amorphous La₂O₃", "guest": "Mn", "charge": "+2", "method": "Plane-wave PAW DFT in our DFT code, at Γ, in fixed periodic cells with one added atom of the guest. Many starts were proposed by a learned potential, and r²SCAN found every structure here, with a cutoff of 330 eV, coarse grids and a held total spin. Energies are single points at those structures, with a free spin and the program's search for lower electronic states, in r²SCAN, r²SCAN+rVV10 and PBEsol at 570 eV, and in HSE06 and DD-PBE0 at 510 eV. (The cutoffs are smooth, and the program's warnings quote their upper ends, 10% higher.) Another method may prefer another site, spin or path than r²SCAN's. DD-PBE0 is PBE0 with 1/ε∞ of exact exchange, here 0.24. A full shell with a wide gap was tested for a magnetic state only in r²SCAN. There is no spin–orbit coupling, and no thermal or zero-point term. A cell's highest filled and lowest empty Kohn–Sham levels are given where they lie at the guest, shifted for its images, which can put them outside the gap.", "cells": "The film is modelled by 6 periodic cells, with no surface, which were chosen from 9 for a low energy and a wide gap. First the learned potential PET-MAD-S 1.6 quenched them from the melt at a median rate of about 400 K/ps, with springs to keep hot anions from pairing. r²SCAN, in an earlier build of our DFT code, then aged each by keeping whichever of over 100 local disturbances lowered it, and r²SCAN+rVV10 relaxed it to zero stress. This record uses 2 of them. Cell 2 is left out, as its film partly crystallised during the searches.", "check_against_measurements": "This film and charge haven't been checked. In the method's main check, which it missed, singly charged ions' barriers in SiO₂ and As₂Se₃ were about a quarter too low. Six looser comparisons were from 56% too low to 31% too high, and four disputed or doubtful measurements were missed by factors of 2 to 9.", "known_errors": "Cells' barriers scatter by a median 21% of their mean. A missed chain leaves a barrier too high, and a missed site too low. Searched twice as hard from another seed, 11 barriers under 2.8 eV moved by a mean of 7% (37% at worst). Higher ones are usually too high: 11 moved by a mean of 12% (39% at worst), mostly downwards. The RPA, at r²SCAN's structures, differed from 113 full shells' barriers by a mean of 4%, and VASP's r²SCAN from 14 barriers by 1%. In cells four times as large, 9 barriers at charge +1 moved by a mean of 1.4%, and 3 other saddles weren't found again. Real films have rarer and deeper traps, and other defects, than a few small cells do.", "film_alone": {"atoms_in_a_cell": {"La": 42, "O": 63}, "density_g_per_cm3": 6.2, "r²SCAN_permittivity_at_Γ_as_a_median_of_three_cells": {"static": 26.45, "optical": 4.24}, "gap_at_Γ_eV": {"r²SCAN": 3.77, "r²SCAN+rVV10": 3.68, "PBEsol": 3.3, "HSE06": 4.79, "DD-PBE0": 5.44}}, "definitions": "A cell's barrier is the highest top on the lowest chain of hops found that takes the guest from its lowest site to a site at least 10 Å away, and counts from the lowest site. The search, in r²SCAN, pulled the guest from the low sites in many directions, ran elastic bands between some of them, converged the saddles that mattered, and relaxed to both sides of each. The other methods were run only at the first site and r²SCAN's one or two highest tops, so they can miss their own highest. It's that atom's own barrier, with no field and no other defect. The charge is the whole cell's, and the barrier has no correction for its images. The film's strain energy is that of its atoms as they stand, with the guest taken away, over the untouched film. Its lasting change compares the last site with the first, each emptied and relaxed. Two of the film's atoms count as bonded up to 0.33 Å over their covalent radii's sum, unless both are Si, Ge, B or P and they share two or more N, O or C neighbours. A bond is listed as broken or made only if their distance also changes by over 0.5 Å, and a metal's contacts with metals, Si or Ge aren't listed.", "this_charge's_mean_energy_over_the_stablest_at_mid-gap_eV": {"r²SCAN": 0.0, "HSE06": 0.0}, "mean_barrier_eV": {"r²SCAN": 2.94, "r²SCAN+rVV10": 2.94, "PBEsol": 2.66, "HSE06": 3.06, "DD-PBE0": 3.06}, "methods_spread_percent_of_r²SCAN's": 14, "methods_agree_on_the_cells'_order": true, "rates": {"about": "log₁₀ of the rate a second of such a move, from each method's mean barrier, with an assumed prefactor of 10¹³ a second, no field, and the film and the charge unchanged. An error of 0.2 eV is 1.5 powers of ten at 400 °C.", "100 °C": {"r²SCAN": -26.7, "r²SCAN+rVV10": -26.7, "PBEsol": -22.9, "HSE06": -28.3, "DD-PBE0": -28.3, "r²SCAN's_slowest_and_fastest_cells": [-31.4, -22.1]}, "400 °C": {"r²SCAN": -9.0, "r²SCAN+rVV10": -9.0, "PBEsol": -6.9, "HSE06": -9.9, "DD-PBE0": -9.9, "r²SCAN's_slowest_and_fastest_cells": [-11.6, -6.5]}}, "by_cell": {"cell 1": {"search": "9 paths that a learned potential proposed, 122 pulls and 8 bands met 109 sites and 27 converged saddles, in 10,557 force calls, of which the last 4,767 gained little or nothing.", "barrier_eV": {"r²SCAN": 3.29, "r²SCAN+rVV10": 3.29, "PBEsol": 2.93, "HSE06": 3.46, "DD-PBE0": 3.46}, "r²SCAN": {"lowest_site": {"film's_bonds_changed": {"broken": {"La–O": 13}, "made": {"La–O": 8}}, "neighbours_Å": "O 1.97, O 1.97, O 2.00, O 2.07, La 3.17", "guest's_Bader_charge_e": 1.35, "cell's_moment_μB": 5.0, "guest's_Hirshfeld_moment_μB": 4.25, "highest_filled_level": {"over_the_film's_valence_edge_eV": 1.23, "share_on_the_guest": 0.55}, "film's_strain_energy_eV": 2.89, "atoms_within_3.6_Å_of_the_guest_xyz": "O -1.82 -0.62 0.42; O 1.27 -1.32 0.72; O 1.02 0.74 -1.56; O 0.42 1.76 1.01; La -1.50 2.67 -0.79; La 1.89 0.05 2.67; La 2.77 -1.21 -1.29; La -0.36 -0.11 -3.30; La -2.25 0.47 2.52; O -2.21 1.14 -2.35; La 2.43 2.45 -0.50"}, "highest_top": {"distance_from_the_lowest_site_Å": 5.6, "film's_bonds_changed_since_then": {"broken": {"La–O": 14}, "made": {"La–O": 16}}, "neighbours_Å": "O 1.81, O 1.86, O 2.01, La 3.00", "guest's_Bader_charge_e": 1.26, "cell's_moment_μB": 5.0, "guest's_Hirshfeld_moment_μB": 4.12, "highest_filled_level": {"over_the_film's_valence_edge_eV": 0.92, "share_on_the_guest": 0.46}, "lowest_empty_level": {"over_the_film's_valence_edge_eV": 3.03, "share_on_the_guest": 0.54}, "film's_strain_energy_eV": 4.61, "atoms_within_3.6_Å_of_the_guest_xyz": "O 1.72 0.44 -0.36; O -1.44 0.36 1.12; O -0.01 -2.01 -0.07; O -0.35 0.74 -2.58; La -0.37 -1.55 -2.51; La 0.15 2.71 -1.28; La 2.38 -1.86 0.69; La -2.45 -1.75 0.76; O 1.31 -1.15 2.73; La -0.32 0.58 3.29"}, "hops": [{"top_eV": 2.66, "neighbours_at_the_top_Å": "O 1.99, O 2.02, O 2.06, O 2.09, La 2.74, La 2.89", "next_site_eV": 1.37, "neighbours_there_Å": "O 1.94, O 1.95, O 1.99, O 2.00, La 2.89", "guest_moves_Å": 5.3, "film's_largest_move_Å": 1.7, "lesser_sites_passed": 5}, {"top_eV": 2.37, "neighbours_at_the_top_Å": "O 1.92, O 1.97, O 2.00, O 2.39, O 2.56, La 2.88", "next_site_eV": 1.19, "neighbours_there_Å": "O 1.97, O 2.01, O 2.04, O 2.04", "guest_moves_Å": 3.6, "film's_largest_move_Å": 1.8, "lesser_sites_passed": 4}, {"top_eV": 2.66, "neighbours_at_the_top_Å": "O 1.93, O 1.93, O 1.95, O 2.00", "next_site_eV": 0.79, "neighbours_there_Å": "O 1.97, O 2.00, O 2.02, O 2.15", "guest_moves_Å": 5.6, "film's_largest_move_Å": 2.2, "lesser_sites_passed": 6}, {"top_eV": 2.93, "neighbours_at_the_top_Å": "O 1.90, O 1.91, O 1.93, La 2.76", "next_site_eV": 1.04, "neighbours_there_Å": "O 1.99, O 2.03, O 2.03, O 2.05", "guest_moves_Å": 4.8, "film's_largest_move_Å": 2.1, "lesser_sites_passed": 3}, {"top_eV": 3.29, "neighbours_at_the_top_Å": "O 1.81, O 1.86, O 2.01, La 3.00", "next_site_eV": 0.59, "neighbours_there_Å": "O 1.97, O 2.00, O 2.08, O 2.08", "guest_moves_Å": 5.3, "film's_largest_move_Å": 1.2, "lesser_sites_passed": 6}, {"top_eV": 3.26, "neighbours_at_the_top_Å": "O 1.90, O 1.92, O 1.98, La 2.89", "next_site_eV": 2.52, "neighbours_there_Å": "O 1.96, O 1.97, O 2.00, O 2.06", "guest_moves_Å": 3.4, "film's_largest_move_Å": 1.5}], "film's_bonds_changed_at_the_end": {"broken": {"La–O": 14}, "made": {"La–O": 20}}, "lasting_change_in_the_film_eV": -0.39}}, "cell 3": {"search": "4 paths that a learned potential proposed, 108 pulls and 8 bands met 97 sites and 22 converged saddles, in 8,616 force calls, of which the last 3,786 gained little or nothing.", "barrier_eV": {"r²SCAN": 2.6, "r²SCAN+rVV10": 2.59, "PBEsol": 2.4, "HSE06": 2.66, "DD-PBE0": 2.66}, "r²SCAN": {"lowest_site": {"film's_bonds_changed": {"broken": {"La–O": 1}, "made": {"La–O": 1}}, "neighbours_Å": "O 2.02, O 2.04, O 2.05, O 2.06", "guest's_Bader_charge_e": 1.35, "cell's_moment_μB": 5.0, "guest's_Hirshfeld_moment_μB": 4.32, "highest_filled_level": {"over_the_film's_valence_edge_eV": 0.97, "share_on_the_guest": 0.54}, "film's_strain_energy_eV": 3.21, "atoms_within_3.6_Å_of_the_guest_xyz": "O -0.02 -0.39 1.98; O 0.45 -1.02 -1.71; O -1.96 -0.46 -0.39; O 0.08 1.82 -0.96; La -2.04 2.23 0.61; La 1.77 -2.68 -0.81; La -1.79 -0.32 -2.83; La -1.79 -2.85 0.53; La 1.70 0.54 -3.00; O 0.39 -3.33 1.02"}, "highest_top": {"distance_from_the_lowest_site_Å": 10.0, "film's_bonds_changed_since_then": {"broken": {"La–O": 6}, "made": {"La–O": 7}}, "neighbours_Å": "O 1.85, O 1.87, O 2.04, La 3.86", "guest's_Bader_charge_e": 1.27, "cell's_moment_μB": 5.0, "guest's_Hirshfeld_moment_μB": 4.25, "highest_filled_level": {"over_the_film's_valence_edge_eV": 0.79, "share_on_the_guest": 0.5}, "lowest_empty_level": {"over_the_film's_valence_edge_eV": 2.71, "share_on_the_guest": 0.61}, "film's_strain_energy_eV": 4.52, "atoms_within_3.6_Å_of_the_guest_xyz": "O 1.59 0.93 -0.10; O -1.48 -0.68 -0.90; O -0.53 0.59 1.87; La -2.75 0.43 0.74; La 2.76 -0.74 -1.42; La -0.96 -2.96 -1.21; O -2.16 2.64 0.07; O 1.48 -2.72 -1.44; La 0.05 3.01 1.62; La 2.76 0.44 1.99; O 3.05 -1.63 0.83; O -1.04 -3.02 1.59"}, "hops": [{"top_eV": 0.69, "neighbours_at_the_top_Å": "O 1.99, O 2.02, O 2.06", "next_site_eV": 0.41, "neighbours_there_Å": "O 1.97, O 2.02, O 2.04, O 2.17", "guest_moves_Å": 1.5, "film's_largest_move_Å": 1.2, "lesser_sites_passed": 1}, {"top_eV": 2.51, "neighbours_at_the_top_Å": "O 1.88, O 1.93, O 2.08, O 2.54, La 2.88, La 2.89", "next_site_eV": 1.6, "neighbours_there_Å": "O 2.04, O 2.06, O 2.06, O 2.18", "guest_moves_Å": 3.1, "film's_largest_move_Å": 0.8}, {"top_eV": 1.86, "top_is": "the highest point of a pull or a band, as no saddle converged", "neighbours_at_the_top_Å": "O 1.99, O 2.02, O 2.05, O 2.40", "next_site_eV": 1.3, "neighbours_there_Å": "O 1.89, O 1.91, O 1.99", "guest_moves_Å": 1.2, "film's_largest_move_Å": 1.3, "lesser_sites_passed": 2}, {"top_eV": 1.69, "neighbours_at_the_top_Å": "O 1.94, O 1.96, O 1.96", "next_site_eV": 1.16, "neighbours_there_Å": "O 2.01, O 2.04, O 2.08, O 2.09", "guest_moves_Å": 2.2, "film's_largest_move_Å": 2.3}, {"top_eV": 1.52, "neighbours_at_the_top_Å": "O 1.97, O 2.00, O 2.02", "next_site_eV": 0.24, "neighbours_there_Å": "O 2.00, O 2.02, O 2.04, O 2.18", "guest_moves_Å": 0.7, "film's_largest_move_Å": 3.3, "lesser_sites_passed": 1}, {"top_eV": 2.6, "neighbours_at_the_top_Å": "O 1.85, O 1.87, O 2.04, La 3.86", "next_site_eV": 1.75, "neighbours_there_Å": "O 1.95, O 1.95, O 1.99, O 2.10", "guest_moves_Å": 3.8, "film's_largest_move_Å": 1.0, "lesser_sites_passed": 2}], "film's_bonds_changed_at_the_end": {"broken": {"La–O": 4}, "made": {"La–O": 6}}, "lasting_change_in_the_film_eV": 0.0}}}, "run_times": ["further relaxations at one charge, in r²SCAN at the searches' cutoff, in our DFT code, 2 runs (106 atoms): 249 to 250 s each on one H100.", "a stretch of the search for hops, in r²SCAN at the searches' cutoff, in our DFT code, 4 runs (106 atoms): 727 to 1,087 s each on one H100.", "searches for saddles and their ends with a learned potential, and not DFT, 4 runs (106 atoms): 499 to 736 s each on one shared H100.", "saddles from proposed paths, in r²SCAN at the searches' cutoff, in our DFT code, 2 runs (106 atoms): 261 to 536 s each on one H100.", "bands that could complete a lower chain, in r²SCAN at the searches' cutoff, in our DFT code (106 atoms): 18 s on one H100.", "single points in r²SCAN, with the search for lower states, in our DFT code, 7 runs (105 to 106 atoms): 102 to 1,582 s each on 8 vCPUs (AMD EPYC 9755).", "single points in r²SCAN, then r²SCAN+rVV10, then PBEsol, with the search for lower states, in our DFT code, 6 runs (106 atoms): 386 to 566 s each on 8 vCPUs (AMD EPYC 9755).", "single points in HSE06, then DD-PBE0, with the search for lower states, in our DFT code, 6 runs (106 atoms): 34 to 42 s each on one H100.", "relaxations of the film with the guest taken out, in r²SCAN at the searches' cutoff, in our DFT code, 2 runs (105 atoms): 622 to 950 s each on 4 vCPUs (AMD EPYC 9755)."]}